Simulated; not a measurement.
{"formula": "Ba3AgZn", "space_group": "C2/m", "property": "magnetic ground state among collinear orders", "method": {"name": "r²SCAN", "program": "dft", "known_error": "On metals with no moment on V to Ni or in an f shell in our tests, it told rightly whether a magnet has a net moment or is an antiferromagnet in 4 of 7, gave moments to 7 of 18 that have no magnetic order, and made weak magnets' moments several times too large. Its competing phases and elements may have used any of our builds. Put on one zero, their energies agreed within 0.13 meV per atom in nine of ten, but about one magnetic run in fifty ended in another state."}, "notes": ["The moments are spins alone, and a site's is that within a sphere whose radius is about 0.4 of its atom's shortest bond.", "A label such as Ba1 counts that element's sites, in the structure's order.", "The polarisation is averaged over about 0.1 eV.", "r²SCAN can give a metal moments that are too large, or that the real one lacks, and can choose the wrong order."], "caution": "Some of these results are doubtful; see the notes after them.", "values": {"magnetic_order": "ferrimagnetic", "kind_of_order_is_decided_in_this_method": false, "net_moment_μB_per_formula_unit": 0.09, "magnetisation_T": 0.005, "site_moments_μB": {"Ba1": [0.04, -0.04], "Ba3": [0.06, 0.0]}, "spin_polarisation_at_fermi_level_percent": 6, "list_of_orders": [{"order": "weak moments", "energy_meV_per_magnetic_atom": -14.7}, {"order": "parallel spins with another filling of the orbitals", "energy_meV_per_magnetic_atom": -10.7}, {"order": "parallel spins", "energy_meV_per_magnetic_atom": 0}, {"order": "no moments", "energy_meV_per_magnetic_atom": 19.3}]}, "structure": {"cell": {"a": 19.394, "b": 4.532, "c": 10.204, "beta": 100.42}, "sites": [["Ba", "4i", 0.0599, 0, 0.3413], ["Ba", "4i", 0.2182, 0, 0.6942], ["Ba", "4i", 0.3998, 0, 0.0468], ["Ag", "4i", 0.4317, 0, 0.4036], ["Zn", "4i", 0.2307, 0, 0.0393]], "relaxed_in": "r²SCAN", "starting_structure": "a calculated one from the Alexandria database"}, "ground_state": {"method": "r²SCAN", "program": "dft", "energy_above_hull_meV_per_atom": 43}, "notes_on_the_results": {"notes": ["By their coarse meshes of k-points, the list's energies can be several meV off.", "The magnetic order is undecided, since a rougher run with opposed spins, which are slight within the atomic spheres, ended near or below parallel spins and wasn't followed up. The values are for the lowest of the other states. Spins are opposed in all of the Ba1–Ba1 pairs at 4.31 Å and in all of the Ba1–Ba3 pairs at 4.52 Å.", "This is the lowest state, but for one that is told of below, found from seven collinear starts. The list's distances and energies, per magnetic atom, are from rougher runs with fewer k-points, on the structure relaxed from parallel spins. With the two compared states relaxed and with the full k-points, the best other state whose large spins aren't parallel, which has no moments, lies 32 meV per magnetic atom higher. One rougher run, whose opposed spins are slight within the atomic spheres, ended 14.7 meV per magnetic atom below parallel spins, and isn't counted among the other states. So parallel spins may lead by less or not at all. The atoms that count as magnetic here are half of the Ba.", "In its magnetic order, a distortion shifts atoms by up to 0.01 Å, which is averaged out in the structure that is given."]}}